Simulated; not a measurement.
{"material": "amorphous SiO₂/largely crystalline HfO₂ with an oxide layer of 75% Ti and 25% Ga", "family": "dipole layers between amorphous silica and largely crystalline hafnia", "design": {"dopant": "Ga", "codopant": "Ti", "share": 75}, "added_cations_1e14_per_cm2": {"Ga": 1.81, "Ti": 5.44}, "method": "Learned potentials made this structure. NEP89 quenched the two films, and PET-MAD relaxed them, and then, with every mass set to 25 u, melted the middle of the stack at 5000 K, held it at 3200 K for 4.5 ps, cooled it to 1400 K in 9 ps and then to 100 K, and relaxed it. r²SCAN at 500 eV (PAW, Γ point, dipole correction) then relaxed it for up to 12 steps, towards 0.12 eV/Å. Atoms tagged 0 stayed where the potentials put them, and those tagged 2 moved as one body. The undoped stacks' and crystalline oxides' values were calculated beforehand in the DFT code, with the same PAW files. A threshold shift is the vacuum step of a blank, which is the same stack with a layer of HfO₂, less this stack's.", "check_against_measurements": "This method missed its check: for six elements, differences between mean shifts were 0.32 V off, where 0.25 was allowed and predicting no change gives 0.44. That supports a large change's direction, and not its size. The other quantities are unchecked. No measured shift was compared for Ga. Measured with Ti alone, in other stacks: about +0.25 V for 1 nm of its oxide (Maeng et al., Applied Physics Letters 96, 082905, 2010).", "limits": "There is no silicon channel, gate metal or fixed charge, and the layer was put at the interface by hand. The potentials have no explicit long-range electrostatics. PET-MAD's energies favour large dipoles more than r²SCAN's do, so it probably exaggerates differences between layers. The slab's free faces can set its gap. The melt's height is fixed by an assumed volume for each oxide, which the added thickness mostly repeats.", "note": "This is one small glass. Its step scatters from glass to glass by 0.6 to 1.2 V, depending on the layer, so only the mean of many is a prediction. A state's shares are as the DFT code divides it among the atoms, and another division would give other shares.", "zero_of_the_shifts": "The blank only adds HfO₂ to HfO₂, which should shift nothing, yet its vacuum step lies 0.26 ± 0.05 V from that of the stack with no layer, for an unknown cause. So the zero of these shifts is unsure by about that much, and those from the blank were mostly more negative than the measured ones.", "threshold_shift_of_all_cells_V": {"mean": 0.003, "standard_error": 0.065, "cells": 126, "mean_from_the_stack_with_no_layer": 0.259}, "r2SCAN": {"vacuum_step_hafnia_less_silica_eV": -1.496, "slab_gap_eV": 3.457, "highest_filled_state_shares": {"Si": 0.0, "O": 0.95, "Hf": 0.03, "Ti": 0.01, "Ga": 0.01}, "lowest_empty_state_shares": {"Si": 0.01, "O": 0.23, "Hf": 0.02, "Ti": 0.73, "Ga": 0.0}, "threshold_shift_V": -0.906, "largest_force_left_eV_per_angstrom": 0.08, "dopants": {"Ga": {"effective_coordination_number": 3.95, "oxygen_bond_angstrom": 1.844, "share_of_its_oxygens_on_Si": 0.62, "share_of_its_oxygens_on_Hf": 0.25}, "Ti": {"effective_coordination_number": 4.33, "oxygen_bond_angstrom": 1.868, "share_of_its_oxygens_on_Si": 0.29, "share_of_its_oxygens_on_Hf": 0.62}}, "Si_O_Si_bridges": 40, "oxygens_on_one_Si": 16, "O_O_bonds": 0}, "structure_from_the_learned_potentials": {"cell_angstrom": [10.5, 10.5, 29.0], "elements": "Si O O O O O Si Si Si O O Si O O O O Si O Si O O Si Si O O O Si O O Si O O Si Si O Si O Si O O Si Si Si O O O O O Si O O O O O O O O O Si O O O Si O Si O Si O O O Si O Hf Hf Hf O O O O O O O O O O O O Hf Hf Hf O O Hf Hf Hf O Hf Hf O Hf Hf O O O O O Hf O O O Hf Hf O Hf O O O Hf O Hf O O O O O O O O Hf O O O O O O Hf Hf Hf O Hf O O O O Ti O O O O Ga O Ti O O O O Ti Ti O Ti Ti Ga O O O O O", "tags": "11100010111010010101100000010100011110001100100101010010101101101001010122221122211221111112112221212121112211112111221221111222221221212221112211111111111111111111111", "positions_angstrom": [[4.979, 9.53, 13.368], [8.888, 5.067, 9.918], [3.861, 10.035, 9.683], [1.648, 9.165, 5.694], [3.771, 7.743, 5.316], [7.476, 1.032, 5.957], [3.993, 3.995, 16.027], [8.667, 5.42, 8.37], [8.734, 6.399, 12.577], [3.955, 9.255, 12.167], [6.738, 3.484, 10.691], [5.131, 8.196, 6.103], [4.318, 8.835, 14.726], [7.151, 5.95, 8.25], [3.136, 3.356, 7.26], [8.029, 7.396, 11.484], [9.757, 3.975, 6.348], [1.533, 8.921, 15.778], [4.71, 3.02, 7.232], [4.061, 3.121, 11.102], [2.066, 4.137, 9.546], [0.182, 9.459, 6.31], [2.316, 7.725, 6.013], [6.136, 0.165, 7.98], [9.752, 8.157, 5.973], [8.655, 4.036, 7.537], [6.038, 0.501, 6.42], [1.665, 8.805, 11.176], [9.465, 2.635, 5.543], [2.493, 3.606, 11.051], [4.958, 1.707, 6.294], [1.26, 6.576, 5.593], [10.224, 6.617, 6.158], [3.224, 8.938, 10.765], [4.777, 2.732, 15.407], [5.408, 2.626, 10.331], [8.02, 5.381, 16.615], [5.891, 5.716, 7.262], [1.317, 1.88, 8.561], [0.708, 3.971, 7.065], [5.494, 10.31, 9.473], [8.236, 4.015, 10.969], [0.189, 0.71, 8.72], [9.818, 6.382, 7.729], [10.362, 6.363, 12.436], [0.458, 9.828, 7.886], [9.933, 0.17, 5.594], [5.773, 1.055, 10.502], [9.016, 1.282, 6.311], [2.757, 4.38, 15.039], [6.062, 6.858, 6.088], [10.446, 0.583, 10.309], [9.345, 1.273, 7.931], [4.539, 5.926, 8.153], [3.616, 7.533, 10.013], [2.402, 7.455, 7.623], [4.074, 9.436, 17.633], [9.585, 5.311, 5.42], [0.008, 1.793, 11.408], [2.184, 4.697, 12.176], [4.741, 8.423, 7.674], [0.364, 6.269, 15.722], [1.584, 7.351, 15.536], [5.104, 2.772, 8.776], [7.181, 8.778, 11.465], [5.697, 9.625, 5.597], [1.774, 3.389, 8.13], [6.367, 8.834, 12.885], [5.662, 4.224, 6.662], [8.135, 4.871, 12.343], [3.788, 7.325, 8.43], [6.288, 9.026, 10.134], [4.456, 4.595, 23.244], [7.956, 9.847, 23.262], [6.206, 1.93, 22.147], [7.956, 0.815, 21.87], [10.039, 10.057, 19.278], [9.664, 2.48, 19.881], [6.208, 8.553, 23.631], [4.457, 3.342, 21.659], [7.96, 8.597, 21.677], [2.756, 2.126, 20.027], [0.712, 4.812, 18.247], [6.204, 5.742, 23.676], [6.203, 0.496, 23.683], [6.212, 7.358, 16.288], [1.066, 1.761, 18.272], [1.265, 5.008, 13.891], [2.588, 6.02, 18.362], [6.568, 6.299, 18.049], [6.417, 7.462, 19.857], [4.456, 0.814, 21.862], [7.072, 5.252, 14.875], [1.126, 3.336, 19.547], [4.456, 9.849, 23.259], [0.956, 0.816, 21.863], [0.956, 4.596, 23.249], [7.769, 3.575, 19.605], [4.458, 8.594, 21.675], [9.55, 1.208, 18.108], [7.955, 4.595, 23.247], [3.455, 4.042, 17.586], [2.706, 0.499, 23.68], [2.948, 6.773, 16.287], [4.518, 6.791, 18.374], [4.541, 1.675, 18.299], [2.708, 7.185, 22.156], [9.703, 3.303, 23.622], [5.243, 5.098, 16.188], [2.777, 4.658, 19.866], [4.404, 3.36, 19.474], [0.922, 8.663, 19.606], [9.709, 8.555, 23.632], [8.073, 8.846, 19.488], [8.604, 5.237, 19.051], [2.644, 0.821, 16.49], [7.957, 6.07, 21.864], [9.705, 1.933, 22.151], [0.941, 7.359, 18.058], [9.708, 7.186, 22.157], [2.708, 5.744, 23.677], [2.673, 7.392, 20.0], [8.274, 7.597, 17.951], [9.698, 7.595, 20.119], [6.192, 2.185, 20.063], [2.707, 3.303, 23.615], [0.952, 3.343, 21.665], [9.707, 0.498, 23.684], [2.706, 1.932, 22.145], [7.956, 3.343, 21.662], [6.143, 0.698, 16.47], [9.706, 5.743, 23.677], [0.958, 6.068, 21.863], [7.774, 2.313, 18.069], [0.957, 8.594, 21.675], [9.725, 6.138, 17.602], [0.956, 9.85, 23.258], [6.207, 7.186, 22.155], [6.205, 3.301, 23.616], [4.441, 8.592, 19.391], [6.02, 4.575, 19.079], [2.552, 9.928, 19.495], [4.458, 6.068, 21.858], [2.706, 8.556, 23.629], [9.174, 2.362, 14.612], [1.904, 7.081, 13.906], [5.214, 0.573, 13.732], [10.122, 8.957, 13.468], [7.988, 10.366, 18.085], [0.87, 7.963, 12.573], [8.263, 6.62, 14.089], [4.767, 6.962, 15.391], [5.446, 6.19, 13.97], [9.314, 2.823, 11.062], [6.06, 9.948, 19.504], [9.715, 1.787, 16.165], [2.838, 0.848, 18.27], [6.368, 0.892, 18.328], [10.256, 3.761, 14.15], [6.138, 1.587, 14.974], [9.015, 10.282, 13.158], [3.193, 9.671, 16.032], [1.509, 2.351, 11.419], [7.985, 0.748, 14.32], [7.443, 3.209, 14.717], [10.124, 1.282, 12.929], [8.229, 10.011, 11.572]]}, "structure_after_r2SCAN": {"cell_angstrom": [10.5, 10.5, 29.0], "elements": "Si O O O O O Si Si Si O O Si O O O O Si O Si O O Si Si O O O Si O O Si O O Si Si O Si O Si O O Si Si Si O O O O O Si O O O O O O O O O Si O O O Si O Si O Si O O O Si O Hf Hf Hf O O O O O O O O O O O O Hf Hf Hf O O Hf Hf Hf O Hf Hf O Hf Hf O O O O O Hf O O O Hf Hf O Hf O O O Hf O Hf O O O O O O O O Hf O O O O O O Hf Hf Hf O Hf O O O O Ti O O O O Ga O Ti O O O O Ti Ti O Ti Ti Ga O O O O O", "tags": "11100010111010010101100000010100011110001100100101010010101101101001010122221122211221111112112221212121112211112111221221111222221221212221112211111111111111111111111", "positions_angstrom": [[5.168, 9.67, 13.277], [8.924, 5.084, 9.912], [3.946, 10.104, 9.656], [1.648, 9.165, 5.694], [3.771, 7.743, 5.316], [7.476, 1.032, 5.957], [4.277, 4.16, 15.907], [8.667, 5.42, 8.37], [8.906, 6.49, 12.493], [4.103, 9.356, 12.12], [6.785, 3.54, 10.712], [5.131, 8.196, 6.103], [4.57, 8.978, 14.648], [7.151, 5.95, 8.25], [3.136, 3.356, 7.26], [8.17, 7.453, 11.392], [9.757, 3.975, 6.348], [1.825, 9.098, 15.61], [4.71, 3.02, 7.232], [4.126, 3.139, 11.088], [2.101, 4.17, 9.516], [0.182, 9.459, 6.31], [2.316, 7.725, 6.013], [6.136, 0.165, 7.98], [9.752, 8.157, 5.973], [8.655, 4.036, 7.537], [6.038, 0.501, 6.42], [1.77, 8.961, 11.139], [9.465, 2.635, 5.543], [2.577, 3.658, 11.008], [4.958, 1.707, 6.294], [1.26, 6.576, 5.593], [10.224, 6.617, 6.158], [3.329, 9.022, 10.744], [5.047, 2.895, 15.283], [5.472, 2.657, 10.321], [8.353, 5.564, 16.502], [5.891, 5.716, 7.262], [1.317, 1.88, 8.561], [0.708, 3.971, 7.065], [5.572, 10.352, 9.481], [8.288, 4.059, 10.992], [0.189, 0.71, 8.72], [9.818, 6.382, 7.729], [10.526, 6.443, 12.314], [0.458, 9.828, 7.886], [9.933, 0.17, 5.594], [5.879, 1.098, 10.5], [9.016, 1.282, 6.311], [3.012, 4.524, 14.947], [6.062, 6.858, 6.088], [10.48, 0.626, 10.311], [9.345, 1.273, 7.931], [4.539, 5.926, 8.153], [3.666, 7.591, 10.01], [2.402, 7.455, 7.623], [4.426, 9.619, 17.49], [9.585, 5.311, 5.42], [0.088, 1.85, 11.383], [2.333, 4.786, 12.103], [4.741, 8.423, 7.674], [0.656, 6.445, 15.605], [1.879, 7.524, 15.387], [5.104, 2.772, 8.776], [7.328, 8.836, 11.406], [5.697, 9.625, 5.597], [1.774, 3.389, 8.13], [6.527, 8.907, 12.824], [5.662, 4.224, 6.662], [8.246, 4.963, 12.349], [3.788, 7.325, 8.43], [6.394, 9.073, 10.104], [4.832, 4.879, 23.103], [8.332, 10.132, 23.122], [6.581, 2.215, 22.007], [8.332, 1.1, 21.729], [10.4, 10.3, 19.158], [10.033, 2.744, 19.747], [6.583, 8.837, 23.491], [4.833, 3.626, 21.518], [8.335, 8.881, 21.536], [3.12, 2.384, 19.893], [1.049, 5.073, 18.141], [6.579, 6.026, 23.536], [6.578, 0.78, 23.543], [6.559, 7.486, 16.108], [1.422, 2.021, 18.139], [1.491, 5.126, 13.835], [2.93, 6.265, 18.229], [6.926, 6.522, 17.914], [6.772, 7.715, 19.712], [4.832, 1.099, 21.721], [7.351, 5.37, 14.787], [1.495, 3.593, 19.41], [4.831, 10.133, 23.118], [1.331, 1.1, 21.722], [1.331, 4.88, 23.109], [8.132, 3.813, 19.459], [4.834, 8.878, 21.535], [9.912, 1.443, 17.998], [8.33, 4.879, 23.107], [3.76, 4.235, 17.473], [3.082, 0.783, 23.539], [3.24, 6.944, 16.135], [4.869, 7.009, 18.225], [4.894, 1.919, 18.178], [3.083, 7.469, 22.016], [10.078, 3.587, 23.482], [5.538, 5.248, 16.054], [3.143, 4.92, 19.739], [4.765, 3.616, 19.341], [1.284, 8.909, 19.467], [10.085, 8.839, 23.492], [8.437, 9.083, 19.347], [8.917, 5.503, 18.93], [2.994, 1.026, 16.358], [8.332, 6.354, 21.723], [10.081, 2.218, 22.011], [1.295, 7.609, 17.911], [10.083, 7.47, 22.017], [3.083, 6.028, 23.536], [3.036, 7.658, 19.855], [8.617, 7.852, 17.796], [10.069, 7.831, 19.966], [6.562, 2.434, 19.925], [3.083, 3.587, 23.474], [1.327, 3.627, 21.525], [10.083, 0.782, 23.543], [3.082, 2.216, 22.005], [8.331, 3.627, 21.522], [6.436, 0.873, 16.38], [10.081, 6.027, 23.537], [1.333, 6.352, 21.722], [8.144, 2.551, 17.923], [1.332, 8.878, 21.535], [10.056, 6.385, 17.493], [1.332, 10.134, 23.118], [6.582, 7.47, 22.015], [6.58, 3.585, 23.476], [4.807, 8.814, 19.241], [6.378, 4.797, 18.916], [2.898, 10.193, 19.334], [4.833, 6.352, 21.718], [3.082, 8.84, 23.489], [9.437, 2.448, 14.52], [2.137, 7.207, 13.757], [5.45, 0.71, 13.617], [10.271, 9.006, 13.445], [8.348, 10.613, 17.983], [1.002, 8.046, 12.493], [8.502, 6.778, 14.007], [5.077, 7.115, 15.249], [5.724, 6.309, 13.839], [9.361, 2.866, 11.103], [6.403, 10.191, 19.371], [10.074, 1.873, 16.035], [3.186, 1.108, 18.135], [6.722, 1.128, 18.214], [10.489, 3.864, 14.04], [6.397, 1.726, 14.867], [9.158, 10.323, 13.133], [3.473, 9.842, 15.936], [1.577, 2.423, 11.38], [8.19, 0.854, 14.287], [7.718, 3.307, 14.666], [10.286, 1.318, 12.906], [8.376, 10.066, 11.537]]}, "run_times": ["melt and quench of 2 cells with the learned potential PET-MAD, 64 runs (167 atoms): 2,525 to 5,817 s each on 4 vCPUs (AMD EPYC, Intel Xeon).", "r²SCAN relaxation, 128 runs (167 atoms): 104 to 1,191 s each on 16 vCPUs (AMD EPYC, Intel Xeon).", "HSE06 single point, 4 runs (167 atoms): 773 to 1,158 s each on 16 vCPUs (Intel Xeon)."]}